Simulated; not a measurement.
{"formula": "CaNb2O(P4O13)(P2O7)", "space_group": "C2/m", "property": "Bader charges", "method": {"name": "r²SCAN, with Bader's analysis of the density", "program": "our DFT code", "known_error": "In our tests on over 100 crystals, our DFT code's and VASP's mean charges of an element differed by 0.01 e in the median, and by about 0.3 e at most, in perchlorates, where our DFT code's match a calculation with all the electrons."}, "notes": ["Sites are numbered by element in the order of the structure's list, and are given only where an element's atoms differ by 0.05 e or more.", "A Bader charge is not an oxidation state: in a salt it's usually smaller, and in an alloy it also counts how the atoms share the space.", "Our own script averages the atoms' charges, and gives any maximum of the density on a bond between two like atoms of a non-metal or metalloid to those atoms.", "The remaining notes are on the crystal's structure and ground state.", "The gap in r²SCAN is typically 20 to 30% too narrow, by our tests."], "values": {"mean_charges_e": {"Ca": 1.7, "Nb": 2.99, "P": 3.9, "O": -1.48}, "charges_of_unlike_sites_e": {"Nb1": 3.04, "Nb2": 2.94, "O1": -1.59, "O2": -1.53, "O3": -1.61, "O4": -0.98, "O5": -1.53, "O6": -1.6, "O7": -1.42, "O8": -1.45, "O9": -1.44, "O10": -1.48, "O11": -1.54, "O12": -1.54, "O13": -1.47}, "mean_basin_volumes_Å3": {"Ca": 12.2, "Nb": 9.0, "P": 2.8, "O": 17.3}}, "structure": {"cell": {"a": 13.336, "b": 10.656, "c": 12.419, "beta": 96.1}, "sites": [["Ca", "4i", 0.2247, 0, 0.6363], ["Nb", "4g", 0, 0.2449, 0], ["Nb", "4i", 0.2862, 0, 0.3215], ["P", "4i", 0.1402, 0, 0.9091], ["P", "4i", 0.3431, 0, 0.0428], ["P", "8j", 0.0602, 0.2632, 0.6027], ["P", "8j", 0.1101, 0.2399, 0.2674], ["O", "4h", 0, 0.3302, 0.5], ["O", "4i", 0.1265, 0, 0.7897], ["O", "4i", 0.2593, 0, 0.9424], ["O", "4i", 0.2774, 0, 0.4589], ["O", "4i", 0.2971, 0, 0.1459], ["O", "8j", 0.0237, 0.1946, 0.3381], ["O", "8j", 0.0571, 0.2394, 0.1498], ["O", "8j", 0.0946, 0.3817, 0.9726], ["O", "8j", 0.0987, 0.116, 0.9647], ["O", "8j", 0.1018, 0.3692, 0.6756], ["O", "8j", 0.1308, 0.1688, 0.5689], ["O", "8j", 0.1506, 0.3639, 0.3005], ["O", "8j", 0.1845, 0.1317, 0.2778]], "relaxed_in": "r²SCAN", "starting_structure": "a measured one from the Crystallography Open Database"}, "ground_state": {"method": "r²SCAN", "program": "our DFT code", "energy_above_hull_meV_per_atom": 0, "magnetic_order": "none"}, "notes_on_the_results": {"notes": ["The basins leave out 7% of the cell, where the density is under 0.001 electrons per bohr³."]}, "run_times": {"this_property": ["Our DFT code, r²SCAN single point with Bader charges (60 atoms, 48 k-points): 70 s on 16 vCPUs (AMD EPYC)."]}}